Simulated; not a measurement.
{"title": "On fluorinated anatase TiO₂(101), with 10.3 F per nm², one Ti atom takes 4 CH₃ in exchange for the surface's halide", "sort": "ligand exchange", "process": "A model of a step in thermal atomic layer etching. Materials and reagents are varied systematically, so this pair needn't be a known or workable etch.", "surface": "fluorinated anatase TiO₂(101), with 10.3 F per nm². The reacting atom is one of the top Ti atoms, chosen for its bonds to F. It starts with 4 O and 2 F as neighbours, of which 1 F is terminal.", "notation": "Each energy is that of its equation's right side less the left, so it's negative where energy is released. What isn't in square brackets is a gas.", "series": [{"series": "On fluorides and fluorinated surfaces, a metal atom takes 4 CH₃ in exchange for the surface's halide", "what_changes": "the surface", "here": "fluorinated anatase TiO₂(101), with 10.3 F per nm²"}, {"series": "On fluorinated anatase TiO₂(101), with 10.3 F per nm², one Ti atom takes 4 of an anionic ligand in exchange for the surface's halide", "what_changes": "the ligand", "here": "CH₃"}, {"series": "On fluorinated anatase TiO₂(101), with 10.3 F per nm², one Ti atom takes one CH₃ after another", "what_changes": "their number", "here": 4}, {"series": "On fluorides and fluorinated surfaces, a metal atom takes as many CH₃ as its valence", "what_changes": "the surface", "here": "fluorinated anatase TiO₂(101), with 10.3 F per nm²"}], "method": {"slab": "The slab was cut from the bulk crystal, with 4 corrugated layers, of which the lowest is held. Some of the top layer's O were each exchanged for two F, at places that were sought with the learned potential PET-MAD and ranked in r²SCAN+rVV10. Its back has the same ending, which is held too. For this record DFT relaxed all but the 42 held atoms of the slab's 156 (Ti₄₈O₈₄F₂₄), in a periodic cell of 11.33 by 10.25 Å at 90° (1.16 nm²) that is 35 Å high.", "dft": "Plane-wave PAW DFT in our DFT code, with a cutoff of 570 eV (around which the plane waves fade out), a 2×2 mesh of k-points shifted from Γ by 0.5 and 0.5 of a step, Gaussian smearing of 0.02 eV and a dipole correction. Each gas is one molecule in a box, at the same cutoff. Structures were converged on r²SCAN+rVV10's own forces, to 0.03 eV/Å unless a doubt says otherwise, by our optimiser, in which a learned potential only chooses the next point. Each energy is then a single point with a search for lower electronic states, magnetic ones included. The values in HSE06-D3(BJ), rev-vdW-DF2, RPBE and ωB97M-V are such single points on r²SCAN+rVV10's structures, and not those methods' own minima or saddles. RPBE has no dispersion term, so can put a state that dispersion binds, as it does a large adsorbed molecule, far too high.", "search": "Each changed surface was searched with the potential PET-MAD-S 1.6, learned from r²SCAN without spin, with D3(BJ) added, in 432 to 576 relaxations from random starts, short hot dynamics, ligands placed anew and hops of anions. Only forms in which every ligand is whole and bonded to the reacting atom, and no other metal atom has moved by over 1.6 Å, were counted. Those counts include a deeper search, from new starts and with more moves of anions, for the surface with 3 CH₃ on its Ti atom and 3 F fewer, the surface with 4 CH₃ on its Ti atom and 4 F fewer and the surface without its Ti atom and 4 F. The vacancy was also searched without the limit on moves, which found nothing over 0.1 eV below the given form. More starts were then made from these states' forms and their relatives' (with other ligands, or more or fewer, on this slab or a like one), and most were first relaxed and ranked with a second learned potential. Such a start led DFT to the given form of [the surface with 3 CH₃ on its Ti atom and 3 F fewer] and [the surface without its Ti atom and 4 F]. This record's counts and times leave out that ranking, and the starts that weren't kept. Molecules' shapes and spins were searched with the learned potential OrbMol-v2. DFT relaxed the lowest one or few of each, and its own lowest is given. A lower form may exist."}, "known_errors": ["This sort missed our check against the temperatures at which chlorosilanes and TiCl₄ begin to etch fluoride powders, which tests only an order. Over 17 cases, the energy of an atom's whole removal from one flat face in r²SCAN+rVV10 put 28 of 38 like pairs (74%) in the measured order, where the mark was 75% and chance gives 50%. Those cases rest on seven slabs, and no other ligand or sort of surface was tested.", "A search with twice the effort and another seed led DFT to a form of one of the changed surfaces over 0.1 eV lower in 11 of 46 repeated cases (by up to 1.33 eV). Those repeats were made without any deeper search. On halides, slabs with 1.5 to 2.1 times the atoms changed 12 cases' energies by 0.076 eV on average (2.1% of their mean size), and by at most 0.22. VASP, on the same structures and where it found the same total moments, changed 26 cases' energies by 0.035 eV on average (1.3% of their mean size), and by at most 0.18. A finer k-mesh changed 24 cases' energies by 0.007 eV on average (0.2% of their mean size), and by at most 0.08.", "With two or more ligands on the atom, one search alone can miss a far lower form. ", "Molecules and crystals passed our check of the changes between like cases, against measured or tabulated enthalpies, which include the vibrations that these energies lack. r²SCAN+rVV10's mean errors, with their shares of the enthalpies' mean size, were 0.17 eV (5%) for 19 sublimations of halides, 0.10 eV (9%) for 13 gaseous dimers and adducts, 0.31 eV (33%) for 9 gas reactions that each exchange two to four F for Cl (half of it from InF₃ alone) and 0.33 eV (35%) for 4 reactions that form gaseous acetylacetonates. In the first two groups its values mostly lie above the enthalpies. On r²SCAN+rVV10's structures the four shares were 4, 8, 50 and 52% in HSE06-D3(BJ); 11, 10, 39 and 46% in rev-vdW-DF2; 43, 42, 41 and 53% in RPBE; 4, 5, 35 and 24% in ωB97M-V.", "Energies are electronic ones, extrapolated to no smearing, with no zero-point, thermal or entropy terms and no spin–orbit coupling. They hold for this slab and coverage, and the slab's size wasn't varied for this case.", "These are differences between minima. No barrier was calculated, nor any decomposition of the ligands, and each gas is the one written molecule, though some would condense or form larger ones."], "values": [{"quantity": "energy to take up the last ligand from its acid", "definition": "[the surface with 3 CH₃ on its Ti atom and 3 F fewer] + CH₄ → [the surface with 4 CH₃ on its Ti atom and 4 F fewer] + HF", "eV": {"r²SCAN+rVV10": 2.85, "HSE06-D3(BJ)": 2.64, "rev-vdW-DF2": 2.74, "RPBE": 2.84, "ωB97M-V": 2.77}, "agreement": "The 4 methods with dispersion agree on the sign, and span 0.21 eV, or 7% of r²SCAN+rVV10's value. RPBE, without dispersion, has the same sign as r²SCAN+rVV10."}, {"quantity": "energy for the atom to leave with its ligands", "definition": "[the surface with 4 CH₃ on its Ti atom and 4 F fewer] → [the surface without its Ti atom and 4 F] + Ti(CH₃)₄", "eV": {"r²SCAN+rVV10": 1.88, "HSE06-D3(BJ)": 2.08, "rev-vdW-DF2": 1.52, "RPBE": -0.26, "ωB97M-V": 1.88}, "agreement": "The 4 methods with dispersion agree on the sign, and span 0.56 eV, or 30% of r²SCAN+rVV10's value. RPBE, without dispersion, has the opposite sign to r²SCAN+rVV10."}, {"quantity": "energy for the atom to leave as its plain halide", "definition": "[the starting surface] → [the surface without its Ti atom and 4 F] + TiF₄", "eV": {"r²SCAN+rVV10": 3.5, "HSE06-D3(BJ)": 3.53, "rev-vdW-DF2": 2.78, "RPBE": 1.11, "ωB97M-V": 3.47}, "agreement": "The 4 methods with dispersion agree on the sign, and span 0.75 eV, or 21% of r²SCAN+rVV10's value. RPBE, without dispersion, has the same sign as r²SCAN+rVV10."}, {"quantity": "energy of the whole removal from this site", "definition": "[the starting surface] + 4 CH₄ → [the surface without its Ti atom and 4 F] + Ti(CH₃)₄ + 4 HF", "eV": {"r²SCAN+rVV10": 12.92, "HSE06-D3(BJ)": 12.37, "rev-vdW-DF2": 12.02, "RPBE": 10.32, "ωB97M-V": 12.47}, "agreement": "The 4 methods with dispersion agree on the sign, and span 0.90 eV, or 7% of r²SCAN+rVV10's value. RPBE, without dispersion, has the same sign as r²SCAN+rVV10."}, {"quantity": "energy to take up the last ligand from another reagent", "definition": "[the surface with 3 CH₃ on its Ti atom and 3 F fewer] + Al(CH₃)₃ → [the surface with 4 CH₃ on its Ti atom and 4 F fewer] + AlF(CH₃)₂", "eV": {"r²SCAN+rVV10": 0.68, "HSE06-D3(BJ)": 0.6, "rev-vdW-DF2": 0.63, "RPBE": 0.78, "ωB97M-V": 0.66}, "agreement": "The 4 methods with dispersion agree on the sign, and span 0.08 eV, or 12% of r²SCAN+rVV10's value. RPBE, without dispersion, has the same sign as r²SCAN+rVV10."}, {"quantity": "energy of the whole removal from this site by that reagent", "definition": "[the starting surface] + 4 Al(CH₃)₃ → [the surface without its Ti atom and 4 F] + Ti(CH₃)₄ + 4 AlF(CH₃)₂", "eV": {"r²SCAN+rVV10": 4.24, "HSE06-D3(BJ)": 4.21, "rev-vdW-DF2": 3.6, "RPBE": 2.08, "ωB97M-V": 4.01}, "agreement": "The 4 methods with dispersion agree on the sign, and span 0.64 eV, or 15% of r²SCAN+rVV10's value. RPBE, without dispersion, has the same sign as r²SCAN+rVV10."}], "notes": ["In the search for the surface with 3 CH₃ on its Ti atom and 3 F fewer, the learned potential met a form 3.68 eV below the given one, in which a ligand broke up or bonded to another atom than a metal's, and which DFT didn't calculate. That form was passed over, so the state may be metastable.", "With 3 CH₃, the Ti atom has moved 2.0 Å from its site, and is already partly removed.", "In the search for the surface with 4 CH₃ on its Ti atom and 4 F fewer, the learned potential met a form 3.71 eV below its own lowest, in which a ligand broke up or bonded to another atom than a metal's, and which DFT didn't calculate. That form was passed over, so the state may be metastable.", "With 4 CH₃, the Ti atom has moved 2.3 Å from its site, and is already partly removed.", "Around the vacancy, 1 of the surface's own O has changed site. That state's energy includes this, on which the methods can differ much."], "states": {"about": "All of these are r²SCAN+rVV10's, unless a key names another method. An atom's number is its place in the cell, and a bonded neighbour is any atom within about 1.3 times the sum of the covalent radii. A slab's gap and edges are those of the whole thin slab at its k-points, surface states and underside included, so they aren't the material's own. Those points omit Γ, so they can overstate even the slab's gap, and serve only to compare states. Where a molecule has no bound empty level, its LUMO is a state of its box. The dipole is the whole cell's, and is positive where its positive end is on top. Numbers differ from state to state. Positions are those of the reacting atom, its ligands and their bonded neighbours, or of the atoms around a vacancy, with the vacuum along +z.", "each": [{"state": "the starting surface", "formula": "Ti₄₈O₈₄F₂₄", "bonded_neighbours_Å": {"Ti144": "F156 1.75, F150 1.99, O138 1.93, O137 1.93, O131 1.97, O118 2.07"}, "bonds_that_tie_it_to_the_surface_Å": {"Ti144": [1.93, 1.93, 1.97, 1.99, 2.07]}, "bader_charges_e": {"Ti144": 2.42}, "gap_eV": {"r²SCAN+rVV10": 2.98, "HSE06-D3(BJ)": 4.13}, "band_edges_from_the_vacuum_eV": {"r²SCAN+rVV10": {"highest_filled": -9.61, "lowest_empty": -6.63}, "HSE06-D3(BJ)": {"highest_filled": -10.48, "lowest_empty": -6.35}}, "dipole_e_Å": -0.02, "positions_Å": "O118 7.54 7.32 17.61; O131 7.54 4.38 18.50; O137 9.43 5.88 19.04; O138 5.65 5.88 19.03; Ti144 7.54 6.17 19.33; F150 7.54 8.07 19.91; F156 7.54 5.75 21.02"}, {"state": "the surface with 3 CH₃ on its Ti atom and 3 F fewer", "formula": "Ti₄₈C₃H₉O₈₄F₂₁", "other_starts_relaxed_by_dft_lie_higher_by_eV": [0.28, 0.34, 0.44, 0.44], "bonded_neighbours_Å": {"Ti144": "F150 1.91, O138 1.93, C154 2.04, C162 2.07, C158 2.41"}, "bonds_that_tie_it_to_the_surface_Å": {"Ti144": [1.91, 1.93]}, "ligands'_bonds_to_metal_atoms_Å": ["CH₃: C154–Ti144 2.04", "CH₃: C158–Ti140 2.22, C158–Ti144 2.41", "CH₃: C162–Ti144 2.07"], "rise_from_its_starting_place_Å": 1.47, "bader_charges_e": {"Ti144": 2.07, "C154": -0.47, "C158": -0.51, "C162": -0.42, "sum over the ligands": -1.13}, "gap_eV": {"r²SCAN+rVV10": 1.71, "HSE06-D3(BJ)": 2.75}, "dipole_e_Å": 0.85}, {"state": "the surface with 4 CH₃ on its Ti atom and 4 F fewer", "formula": "Ti₄₈C₄H₁₂O₈₄F₂₀", "other_starts_relaxed_by_dft_lie_higher_by_eV": [0.14], "bonded_neighbours_Å": {"Ti144": "O138 1.97, C157 2.04, C165 2.09, C153 2.13, C161 2.47"}, "bonds_that_tie_it_to_the_surface_Å": {"Ti144": [1.97]}, "ligands'_bonds_to_metal_atoms_Å": ["CH₃: C153–Ti124 2.59, C153–Ti144 2.13", "CH₃: C157–Ti144 2.04", "CH₃: C161–Ti140 2.20, C161–Ti144 2.47", "CH₃: C165–Ti144 2.09"], "rise_from_its_starting_place_Å": 1.82, "bader_charges_e": {"Ti144": 1.99, "C153": -0.54, "C157": -0.48, "C161": -0.51, "C165": -0.43, "sum over the ligands": -1.67}, "gap_eV": {"r²SCAN+rVV10": 1.47, "HSE06-D3(BJ)": 2.49}, "band_edges_from_the_vacuum_eV": {"r²SCAN+rVV10": {"highest_filled": -6.83, "lowest_empty": -5.36}, "HSE06-D3(BJ)": {"highest_filled": -7.49, "lowest_empty": -5.01}}, "dipole_e_Å": 0.81, "positions_Å": "Ti124 7.55 9.06 18.20; O138 5.63 5.73 19.31; Ti140 3.74 6.07 19.20; Ti144 6.10 6.26 21.15; C153 7.38 7.81 20.47; H154 6.52 8.41 20.13; H155 7.97 8.33 21.21; H156 7.95 7.26 19.73; C157 7.28 4.84 22.02; H158 7.21 4.91 23.11; H159 7.00 3.84 21.69; H160 8.30 5.06 21.70; C161 3.73 5.55 21.34; H162 3.08 6.24 21.88; H163 3.14 4.68 21.03; H164 4.42 5.11 22.07; C165 5.44 7.53 22.67; H166 4.88 6.98 23.43; H167 6.35 7.95 23.13; H168 4.83 8.35 22.29"}, {"state": "CH₄", "formula": "CH₄", "bonded_neighbours_Å": {"H1": "C2 1.09"}, "bader_charges_e": {"H1": -0.01, "C2": 0.02}}, {"state": "HF", "formula": "HF", "bonded_neighbours_Å": {"H1": "F2 0.92"}, "bader_charges_e": {"H1": 0.72, "F2": -0.72}}, {"state": "the surface without its Ti atom and 4 F", "formula": "Ti₄₇O₈₄F₂₀", "other_starts_relaxed_by_dft_lie_higher_by_eV": [0.09, 0.11, 0.27], "bonded_neighbours_Å": {"F151": "Ti123 1.98, Ti141 2.00", "O138": "Ti121 1.79, Ti140 1.85", "O118": "Ti124 1.79, Ti108 1.86", "O131": "Ti123 1.77, Ti121 1.84", "Ti123": "O131 1.77, O111 1.88, O115 1.97, O130 2.08, F151 1.98, F147 1.98", "Ti124": "O114 1.78, O118 1.79, O129 1.93, O127 1.93, O135 2.14", "Ti140": "O120 1.80, O137 1.84, O138 1.85, O134 1.94, O128 2.07", "Ti141": "F148 1.76, F151 2.00, F144 2.04, O134 1.86, O130 1.89, O117 2.06"}, "gap_eV": {"r²SCAN+rVV10": 2.94, "HSE06-D3(BJ)": 4.1}, "dipole_e_Å": 0.5, "positions_Å": "O118 18.85 7.41 17.59; Ti123 9.31 3.95 18.30; Ti124 18.87 9.12 18.12; O131 7.54 3.99 18.49; O138 16.89 5.73 19.19; Ti140 15.12 6.24 19.05; Ti141 11.41 6.06 19.31; F151 9.44 5.80 19.01"}, {"state": "Ti(CH₃)₄", "formula": "TiC₄H₁₂", "bonded_neighbours_Å": {"Ti1": "C2 2.07, C10 2.07, C14 2.07, C6 2.07"}, "bader_charges_e": {"Ti1": 1.93, "C2": -0.47, "C6": -0.47, "C10": -0.48, "C14": -0.47}, "homo_lumo_gap_eV": {"r²SCAN+rVV10": 4.02, "HSE06-D3(BJ)": 5.35}, "positions_Å": "Ti1 8.28 8.24 8.99; C2 7.58 7.26 10.67; H3 8.01 7.71 11.57; H4 6.49 7.34 10.73; H5 7.85 6.20 10.63; C6 7.21 7.62 7.33; H7 6.17 7.99 7.39; H8 7.66 8.01 6.42; H9 7.19 6.53 7.28; C10 10.28 7.80 8.72; H11 10.83 7.95 9.65; H12 10.41 6.76 8.40; H13 10.71 8.46 7.95; C14 8.05 10.28 9.23; H15 7.03 10.52 9.55; H16 8.74 10.66 10.00; H17 8.25 10.80 8.29"}, {"state": "TiF₄", "formula": "TiF₄", "bonded_neighbours_Å": {"Ti1": "F4 1.75, F5 1.75, F3 1.75, F2 1.75"}, "bader_charges_e": {"Ti1": 2.42, "F5": -0.61}}, {"state": "Al(CH₃)₃", "formula": "AlC₃H₉", "bonded_neighbours_Å": {"Al1": "C2 1.95, C10 1.95, C6 1.95"}, "bader_charges_e": {"Al1": 2.35, "C10": -0.75}}, {"state": "AlF(CH₃)₂", "formula": "AlC₂H₆F", "bonded_neighbours_Å": {"Al1": "F2 1.66, C3 1.94, C7 1.94"}, "bader_charges_e": {"Al1": 2.41, "F2": -0.89, "C7": -0.77}}]}, "run_times": ["r²SCAN+rVV10 relaxation in our DFT code, with the learned potential PET-MAD choosing the steps, 16 runs (151 to 168 atoms): 128 to 1,151 s each on 16 vCPUs (AMD EPYC, AMD EPYC 9755, Intel Xeon).", "r²SCAN+rVV10 single point in our DFT code, with a search for lower electronic states, 16 runs (151 to 168 atoms): 358 to 1,857 s each on 16 vCPUs (AMD EPYC, AMD EPYC 9755, Intel Xeon).", "search for low forms with the learned potential PET-MAD and D3(BJ), 11 runs (151 to 168 atoms): 1,476 to 4,998 s each on 16 vCPUs (AMD EPYC, Intel Xeon).", "search for low forms with the learned potential PET-MAD and D3(BJ) (156 atoms): 3,564 s on 32 vCPUs (AMD EPYC).", "rev-vdW-DF2 single point in our DFT code, with a search for lower electronic states, 5 runs (151 to 168 atoms): 239 to 868 s each on 16 vCPUs (AMD EPYC 9755, Intel Xeon).", "RPBE single point in our DFT code, with a search for lower electronic states, 5 runs (151 to 168 atoms): 280 to 462 s each on 16 vCPUs (AMD EPYC, AMD EPYC 9755, Intel Xeon).", "HSE06-D3(BJ) single point in our DFT code, with a search for lower electronic states (156 atoms): 48 s on one H200.", "ωB97M-V single point in our DFT code, with a search for lower electronic states (156 atoms): 125 s on one H200.", "HSE06-D3(BJ) single point in our DFT code, with a search for lower electronic states, 4 runs (151 to 168 atoms): 54 to 62 s each on one H100.", "ωB97M-V single point in our DFT code, with a search for lower electronic states, 4 runs (151 to 168 atoms): 136 to 167 s each on one H100.", "search for a molecule's low forms with the learned potential OrbMol-v2, 6 runs (2 to 17 atoms): 12 to 36 s each on 8 vCPUs (AMD EPYC, Intel Xeon).", "r²SCAN+rVV10 relaxation of a molecule in our DFT code, with the learned potential OrbMol-v2 choosing the steps, 6 runs (2 to 17 atoms): 12 to 35 s each on 16 vCPUs (AMD EPYC).", "r²SCAN+rVV10 single point of a molecule in our DFT code, with a search for lower electronic states, 6 runs (2 to 17 atoms): 32 to 76 s each on 8 vCPUs (AMD EPYC).", "rev-vdW-DF2 single point of a molecule in our DFT code, with a search for lower electronic states, 6 runs (2 to 17 atoms): 18 to 35 s each on 8 vCPUs (AMD EPYC).", "RPBE single point of a molecule in our DFT code, with a search for lower electronic states, 6 runs (2 to 17 atoms): 9 to 19 s each on 8 vCPUs (AMD EPYC).", "HSE06-D3(BJ) single point of a molecule in our DFT code, with a search for lower electronic states, 4 runs (2 to 13 atoms): 19 to 41 s each on 8 vCPUs (AMD EPYC).", "ωB97M-V single point of a molecule in our DFT code, with a search for lower electronic states, 2 runs (2 to 5 atoms): 66 to 72 s each on 8 vCPUs (AMD EPYC).", "HSE06-D3(BJ) single point of a molecule in our DFT code, with a search for lower electronic states, 2 runs (5 to 17 atoms): 9 to 11 s each on one H200.", "ωB97M-V single point of a molecule in our DFT code, with a search for lower electronic states, 4 runs (5 to 17 atoms): 10 to 19 s each on one H200.", "a run of our DFT code that needed more memory, 2 runs (10 to 13 atoms): 31 to 49 s each on 8 vCPUs (AMD EPYC)."]}